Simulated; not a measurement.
{"formula": "CuFeS2", "space_group": "I-42d", "property": "relaxed structure and ground state", "method": {"name": "r²SCAN+D4", "program": "dft", "in_general": "The crystal is relaxed with density functional theory in a plane-wave PAW code, using r²SCAN+D4, with spin. That is r²SCAN, a meta-GGA functional, with the D4 correction for dispersion forces. DFT starts from a learned potential's guess (PET-MAD or PET-OMat) where that lies near the starting structure, and from the starting structure too where the guess goes far. A few collinear magnetic orders are tried wherever a moment survives, and the relaxation keeps the starting symmetry unless such an order lowers it. All this is at 0 K, for perfectly ordered crystals, without zero-point energy, spin–orbit coupling or a Hubbard U. D4 adds an attraction between pairs of atoms, whose strength goes by their elements, their numbers of neighbours and their estimated charges, and a term for triples. For many elements the pairs' strength can change abruptly with the number of neighbours, which put steps of up to 40 meV per atom in the energies of their measured crystals as we scaled the cells. Such steps turned up with Be, Na, Mg, K, Ca, Cr, Mn, Fe, Co, Ni, Rb, Sr, Tc, Ru, Pd, In, Sn, Cs, Ba, Eu, Re, Os, Tl and Pb, though seldom with some of them. Smaller ones, of up to about 7 meV per atom, also turned up with some of the other elements, most often Mo and W."}, "notes": ["The dispersion term of r²SCAN+D4 can change abruptly with an atom's number of neighbours. As we scaled measured crystals' cells, this put steps of up to 39 meV per atom in the energies of some with Fe. We didn't check this crystal or its elements' references for such a step. One could make its cell and energy wrong."], "values": {"volume_Å3_per_atom": 17.76, "density_g_per_cm3": 4.29, "formation_energy_eV_per_atom": -0.553, "band_gap_eV": 0.46, "least_direct_gap_eV": 0.7, "magnetic_order": "antiferromagnetic", "net_spin_moment_μB_per_formula_unit": 0.0, "largest_atomic_spin_moment_μB": 3.34}, "structure": {"cell": {"a": 5.24, "c": 10.348}, "sites": [["Cu", "4a", 0, 0, 0], ["Fe", "4b", 0, 0, 0.5], ["S", "8d", 0.2545, 0.25, 0.125]], "relaxed_in": "r²SCAN+D4", "starting_structure": "a measured one from the Crystallography Open Database", "before_relaxation": {"space_group": "I-42d", "cell": {"a": 5.289, "c": 10.422}, "sites": [["Cu", "4a", 0, 0, 0], ["Fe", "4b", 0, 0, 0.5], ["S", "8d", 0.2574, 0.25, 0.125]]}}, "measured": ["Measured at an unlisted temperature: a = 5.289 Å and c = 10.422 Å (Elliot, Acta Crystallographica B, 2010; COD 2104742). The relaxed volume is 2.5% smaller. In the measured cell, the relaxed fractional coordinates put every atom within 0.02 Å of its measured place."], "notes_on_the_results": {"notes": ["Relaxed CuFeS₂: space group I-42d, 8 atoms in the primitive cell, 17.76 Å³ per atom, 4.29 g/cm³", "Neighbours: Cu has 4 S at 2.27 Å [CuS₄ tetrahedron]. Fe has 4 S at 2.25 Å [FeS₄ tetrahedron]. S has 2 Fe at 2.25 Å and 2 Cu at 2.27 Å. The shortest Cu–Cu distance is 3.68 Å, Cu–Fe 3.68 Å and Fe–Fe 3.68 Å.", "Formation energy: −0.553 eV per atom, from fcc Cu (space group Fm-3m), ferromagnetic bcc Fe (space group Im-3m) and orthorhombic S₈ (space group Fddd).", "Magnetism: antiferromagnetic, with no net moment. Spins are opposed in all of the Fe–Fe pairs at 3.68 Å and in none at 5.24 Å. The spins form alternating (001) layers, 2.6 Å apart. The moments within atomic spheres, whose radii are about 0.4 of each atom's shortest bond and so grow with it, are Fe ±3.34 μB.", "This is the lowest state found from 11 collinear starts. On the structure relaxed from parallel spins, rougher runs with fewer k-points give the states these energies in meV per Fe, by the share of Fe–Fe pairs that are opposed: this order (all at 3.71 Å and none at 5.26 Å), −375; 3/4 at 3.71 Å and half at 5.26 Å, −306; half at 3.71 Å and none at 5.26 Å, −203; half at 3.71 Å and all at 5.26 Å, −194; parallel, 0. With each relaxed and with the full k-points, this state lies 401 meV per Fe below parallel spins. The list leaves out further states, from −122 up. In the list, the state at 0 is a metal.", "Band gap (r²SCAN+D4): 0.46 eV, indirect, from the zone-boundary point k = (0.5, 0.5, 0) to the zone-boundary point k = (0, 0, 1). The least direct gap is 0.70 eV, at the zone-boundary point k = (0.5, 0.5, 0). Here k is in the reciprocal axes of the conventional cell."]}, "run_times": {"this_calculation": ["r²SCAN+D4 single point, 13 runs (8 atoms): from 6 s (245 k-points, light settings) to 54 s (245 k-points, spin-polarised, light settings) on 4 vCPUs, summing to 5.7 min.", "r²SCAN+D4 single point, 4 runs (16 atoms, 128 k-points, spin-polarised, light settings): 18 to 43 s each on 16 vCPUs (AMD EPYC), summing to 2.2 min.", "r²SCAN+D4 relaxation, 4 runs (spin-polarised): from 24 s (8 atoms, 147 k-points, 5 steps) to 93 s (16 atoms, 60 k-points, 6 steps) on 16 vCPUs, summing to 3.6 min.", "r²SCAN+D4 single point with band energies (8 atoms, 245 k-points, bands at 127 k-points, spin-polarised): 17 s on 16 vCPUs (AMD EPYC).", "r²SCAN+D4 single point with band energies (8 atoms, 245 k-points, bands at 8 k-points, spin-polarised): 34 s on 4 vCPUs (AMD EPYC).", "Together these used 2.0 vCPU-hours."]}}